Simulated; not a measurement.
{"formula": "Li5ReO6", "space_group": "C2/m", "property": "point defect", "of": {"defect": "interstitial Li"}, "method": {"name": "HSE06 supercell at one k-point, with the atoms held where r²SCAN left them after a search in PBEsol, and corrected for its size", "program": "VASP 6.6.1, with our DFT code for the band gap and the permittivities, and pydefect 0.10.1 for the correction"}, "notes": ["Charges from +1 to −1 were calculated, in a supercell of 96 atoms whose images lie 10.0 Å apart. There, at one mean-value k-point, away from Γ, VASP relaxed six defect structures with PBEsol, and then, with r²SCAN, the best at each charge that the defect held. A relaxation stops, often at its first step in the second functional, once it is predicted to gain under 4 meV more in the first or 8 meV in the second, and that gain is counted. One that runs out of steps may have up to 50 meV left. The size correction (after Kumagai and Oba) uses a static permittivity of 18 to 25 by axis.", "Only its likeliest places were calculated, so a lower one may have been missed.", "The remaining notes are on the crystal's structure and ground state.", "The gap in r²SCAN is typically 20 to 30% too narrow, by our tests."], "caution": "Some of these results are doubtful; see the notes after them.", "structure": {"cell": {"a": 5.029, "b": 8.676, "c": 4.997, "beta": 110.03}, "sites": [["Li", "2a", 0, 0, 0], ["Li", "4g", 0, 0.3233, 0], ["Li", "4h", 0, 0.1663, 0.5], ["Re", "2d", 0, 0.5, 0.5], ["O", "4i", 0.2717, 0, 0.7266], ["O", "8j", 0.2304, 0.3468, 0.734]], "relaxed_in": "r²SCAN", "starting_structure": "a measured one from the Crystallography Open Database"}, "values": {"stable_charges": null, "transition_levels": null}, "ground_state": {"method": "r²SCAN", "program": "our DFT code", "energy_above_hull_meV_per_atom": 0, "magnetic_order": "none"}, "notes_on_the_results": {"notes": ["VASP then ran HSE06 on two of the defect's structures and on the perfect cell, with the atoms held. Those are the states that were stable in r²SCAN or might become so, and the hybrid hasn't tested any other charge. The valence-band top is the perfect cell's highest level, moved by r²SCAN's step from its k-point to the true top, and the gap of 3.6 eV is HSE06's by our DFT code. These values leave out spin–orbit coupling, which narrows the ground state's gap by 0.08 eV.", "Its levels in HSE06 aren't settled, since not every run finished soundly.", "Counting from the valence-band top, the study from r²SCAN's energies, in the same gap, has (+1/0) at 2.75 eV. That study's energy at a charge of 0 isn't plain r²SCAN's, whose self-interaction tends to spread a carrier. The trapped electron's energy is taken from its orbital, as calculated in the same structure without that carrier.", "These further numbers aren't settled. HSE06 has only a state at a charge of +1, and so no level."], "on_the_method": {"known_error": "This sort of defect wasn't checked systematically, but donors' levels deeper than 0.1 eV were 0.3 eV from measured ones on average, and anion vacancies' 0.5 eV."}}, "run_times": {"this_property": ["Our DFT code, r²SCAN single point (12 atoms, 100 k-points): 5 s on 4 vCPUs (AMD EPYC).", "Our DFT code, HSE06 single point with band energies (12 atoms, 100 k-points, bands at 6 k-points): 57 s on 16 vCPUs (Intel Xeon).", "Our DFT code, r²SCAN single point with band energies (12 atoms, 6×6×6 k-mesh, bands at 4 k-points): 5 s on 4 vCPUs (AMD EPYC).", "Our DFT code, r²SCAN DFPT Γ-point phonons, permittivity and Born charges with their ground state (12 atoms, 135 k-points, further k-points of its own for the field's response): 17 s on 16 vCPUs (AMD EPYC).", "pydefect, finite-size charge corrections, 15 runs: 2 to 5 s each on 4 vCPUs (AMD EPYC), summing to 45 s.", "Its runs, timed or not, include those on the perfect crystal, and the semilocal search for the defect's structures."]}}